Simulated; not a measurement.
{"formula": "InGa2Sn4", "space_group": "Cmmm", "property": "plasma frequency and Fermi velocity", "method": {"name": "r²SCAN", "program": "The DFT code and BoltzTraP2 26.3.1", "known_error": "In our tests on 28 metals, its plasma frequencies missed the measured ones by 13% in the median and were mostly too high, most of all in the magnets Fe and FeSn, at 1.7 and 2.6 times the measured."}, "notes": ["BoltzTraP2 interpolated the bands from 3564 irreducible k-points. The sums over the Fermi surface are at 300 K, without spin–orbit coupling. The plasma frequency is Drude's, unscreened. All electrons are taken to have one mean free path λ, which isn't calculated. Correlations that make electrons heavier are left out.", "The remaining notes are on the crystal's structure and ground state.", "r²SCAN puts grey tin, the reference for Sn, about 0.1 eV per atom too far below white tin, the metal (against the real difference in Mehl et al., arXiv:2010.07168). So a metal's formation energy can be about 0.1 eV too high for each Sn atom, as our fit to measured intermetallics also finds, with a wide scatter. That changes its energy above the hull only where elemental Sn is a competing phase."], "structure": {"cell": {"a": 5.59, "b": 11.69, "c": 5.438}, "sites": [["In", "2a", 0, 0, 0], ["Ga", "4j", 0, 0.391, 0.5], ["Sn", "4i", 0, 0.3086, 0], ["Sn", "4j", 0, 0.1401, 0.5]], "relaxed_in": "r²SCAN", "starting_structure": "a calculated one from the Alexandria database"}, "values": {"plasma_frequency_eV": 7.55, "rms_fermi_velocity_1e5_m_per_s": 10.8, "resistivity_times_mean_free_path_1e-16_ohm_m2": 9.98, "lowest_plasma_frequency_eV": 6.62, "highest_plasma_frequency_eV": 8.03, "resistivity_times_mean_free_path_along_best_axis_1e-16_ohm_m2": 8.92, "resistivity_times_mean_free_path_along_worst_axis_1e-16_ohm_m2": 12.0}, "ground_state": {"method": "r²SCAN", "program": "dft", "energy_above_hull_meV_per_atom": 165, "magnetic_order": "none"}, "notes_on_the_results": {"notes": ["The plasma frequency is 8.03 eV along c, 7.93 along a and 6.62 along b, with a root mean square of 7.55. On their own k-mesh, these sums have 0.47 states per eV and atom at the Fermi level.", "The resistivity times λ is 8.92 × 10⁻¹⁶ Ω m² along c, 9.48 along a and 12.0 along b, with a harmonic mean of 9.98."]}, "run_times": {"this_property": ["r²SCAN single point with band energies (7 atoms, 256 k-points, bands at 83 k-points): 11 s on 4 vCPUs (AMD EPYC).", "r²SCAN single point with band energies, 9 runs (7 atoms, 256 k-points): from 8 s (bands at 195 k-points) to 33 s (bands at 1,782 k-points) on 16 vCPUs, summing to 2.5 min.", "BoltzTraP2, band interpolation and Boltzmann transport, 4 runs (7 atoms, 6 bands): from 10 s (83 irreducible k-points) to 17 s (1,269 irreducible k-points) on 4 vCPUs (AMD EPYC), summing to 48 s.", "BoltzTraP2, band interpolation and Boltzmann transport (7 atoms, 6 bands, 3,564 irreducible k-points): 44 s on 32 vCPUs (Intel Xeon).", "Together these used 68 vCPU-minutes."]}}